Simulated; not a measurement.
{"formula": "CsYMo2O8", "space_group": "P2/c", "property": "elastic stiffness", "method": {"name": "r²SCAN, from the stresses under strains of about 1% with the atoms relaxed, at 0 K", "program": "dft", "known_error": "In our tests of r²SCAN on semiconductors and insulators without moments, the bulk modulus was typically 6% from the measured one (167 crystals), and the shear modulus 4%, mostly too high (57)."}, "notes": ["The constants are the independent ones, in Voigt's notation, with x along a and y in the plane of a and b.", "The first three moduli are a polycrystal's, as Hill's means of Reuss's and Voigt's bounds, and they give the sound speeds and the Debye temperature. The hydrostatic bulk modulus is a single crystal's, in the limit of zero pressure. The minimum conductivity is Cahill's estimate of what vibrations alone would carry in the same solid fully disordered, at high temperature, and isn't the crystal's.", "An elastically stable crystal can still have unstable vibrations.", "The remaining notes are on the crystal's structure and ground state.", "In a wide-gap oxide of Ti, V, Nb, Ta, Mo or W, the gap in r²SCAN is typically 0 to 15% below the measured edge of absorption, by our tests."], "structure": {"cell": {"a": 9.654, "b": 5.036, "c": 8.002, "beta": 93.01}, "sites": [["Cs", "2e", 0, 0.0602, 0.25], ["Y", "2f", 0.5, -0.0013, 0.25], ["Mo", "4g", 0.3064, 0.4783, 0.4874], ["O", "4g", 0.1421, 0.3883, 0.9746], ["O", "4g", 0.3161, 0.26, 0.3137], ["O", "4g", 0.3157, 0.2632, 0.6637], ["O", "4g", 0.434, 0.2503, 0.9959]], "relaxed_in": "r²SCAN", "starting_structure": "a calculated one from the Materials Project"}, "values": {"bulk_modulus_GPa": 38.7, "shear_modulus_GPa": 15.6, "young_modulus_GPa": 41.2, "poisson_ratio": 0.32, "elastically_stable": true, "elastic_constants_GPa": {"C11": 50.0, "C12": 30.1, "C13": 18.3, "C22": 110, "C23": 28.1, "C33": 63.2, "C44": 19.1, "C55": 8.7, "C66": 12.2, "C15": 5.4, "C25": 2.1, "C35": -2.9, "C46": 3.9}, "density_g_per_cm3": 4.63, "hydrostatic_bulk_modulus_GPa": 35.8, "bulk_modulus_bounds_GPa": [35.8, 41.7], "shear_modulus_bounds_GPa": [13.4, 17.7], "universal_anisotropy_index": 1.8, "bulk_over_shear_modulus": 2.49, "young_moduli_along_x_y_z_GPa": [36.2, 86.2, 50.6], "linear_compressibilities_along_x_y_z_per_TPa": [15.7, 2.42, 9.88], "longitudinal_sound_speed_km_per_s": 3.58, "transverse_sound_speed_km_per_s": 1.83, "mean_sound_speed_km_per_s": 2.05, "debye_temperature_K": 242, "minimum_lattice_thermal_conductivity_W_per_m_K": 0.63}, "ground_state": {"method": "r²SCAN", "program": "dft", "energy_above_hull_meV_per_atom": 0, "magnetic_order": "none"}, "run_times": {"this_property": ["r²SCAN relaxation in a fixed cell for the elastic constants, 9 runs (24 atoms, 54 k-points): from 10 s (1 step) to 31 s (6 steps) on 16 vCPUs, summing to 3.5 min."]}}